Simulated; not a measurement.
{"formula": "Sr4Ti3Nb2O15", "space_group": "R-3m", "property": "lattice thermal conductivity", "of": {"temperature_K": 300}, "method": {"name": "harmonic phonons by finite displacements in r²SCAN", "program": "Our DFT code for the forces and phonopy 4.13 for the interpolation, with our own scripts for the force constants and sums", "known_error": "In our tests of r²SCAN, 11 of 136 crystals with a measured structure had an imaginary mode, and in 7 crystals whose lowest mode was at 20i to 73i cm⁻¹, VASP's lay within 9 cm⁻¹ of it."}, "notes": ["The remaining notes are on the crystal's structure and ground state.", "The gap in r²SCAN is typically 20 to 30% too narrow, by our tests."], "caution": "Some of these results are doubtful; see the notes after them.", "values": {"conductivity_W_per_m_K": null}, "structure": {"cell": {"a": 5.551, "c": 34.091}, "sites": [["Sr", "6c", 0, 0, 0.0988], ["Sr", "6c", 0, 0, 0.3013], ["Ti", "3a", 0, 0, 0], ["Ti", "6c", 0, 0, 0.4], ["Nb", "6c", 0, 0, 0.2001], ["O", "9d", 0.5, 0, 0.5], ["O", "18h", 0.1634, 0.8366, 0.2357], ["O", "18h", 0.1666, 0.8334, 0.0331]], "relaxed_in": "r²SCAN", "starting_structure": "a calculated one from the Materials Project"}, "ground_state": {"method": "r²SCAN", "program": "our DFT code", "energy_above_hull_meV_per_atom": 31, "magnetic_order": "none"}, "notes_on_the_results": {"notes": ["No conductivity was calculated, since the Boltzmann equation needs every phonon to be real.", "There are imaginary modes at 3 of the 4 wavevectors that were calculated. The lowest calculated mode is 130i cm⁻¹ at Γ. It has 67% of its kinetic energy on O, 20% on Ti and 12% on Nb, and moves the atoms mostly perpendicular to c. O moves furthest. So the crystal would distort at 0 K, unless zero-point motion prevents it. Heat can make such a structure stable, which harmonic phonons can't show."]}, "run_times": {"this_property": ["Our DFT code, r²SCAN single point (24 atoms, 128 k-points): 26 s on 4 vCPUs (AMD EPYC).", "Our DFT code, r²SCAN single point, 78 runs: from 23 s (24 atoms, 128 k-points) to 1.8 min (48 atoms, 64 k-points) on 16 vCPUs (AMD EPYC), summing to 76 min.", "Our DFT code, r²SCAN DFPT permittivity and Born charges with their ground state (24 atoms, 50 k-points, further k-points of its own for the field's response): 27 s on 16 vCPUs (AMD EPYC).", "phonopy, phonon spectrum and thermal properties from given force constants (24 atoms): 6 s on 4 vCPUs (AMD EPYC).", "phonopy, phonon density of states from given force constants (24 atoms): 4 s on 4 vCPUs (AMD EPYC).", "Together these used 20 vCPU-hours."]}}